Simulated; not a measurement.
{"formula": "Nb12WO33", "space_group": "C2", "property": "spontaneous polarisation and its reversal", "method": {"name": "r²SCAN, by the Berry phase along a path from a relaxed non-polar structure, at 0 K", "program": "The DFT code, with our own scripts for that structure, the path, the branch and the barrier", "known_error": "In our tests on 22 ferroelectric phases, the polarisation at 0 K was typically 28% from the one measured at finite temperature and usually too high, by half or more in all five with barriers under 5 meV per atom. At worst it was 6.6 times the measured one in SrBi₂Ta₂O₉ and 3.5 times in Sn₂P₂S₆, or 1.9 and 2.3 times other published values, which we took up only after seeing those misses. No measurement tests the barrier or the field."}, "notes": ["The polarisation is the change from the reference, a non-polar structure halfway to the reversed crystal, on the one branch that the Berry phase follows over 7 points of a path from there to the crystal, which are interpolated and not relaxed. It is the charge that this route carries, and one that moves other atoms, or turns whole molecules, can give another size or the opposite sign.", "The reference was relaxed with its symmetry held, and is given with its own axes, origin and order of sites.", "The shifts of the crystal's sites run from the reference to the crystal, and are measured from the mean of the O atoms.", "The reference is the top of the path. Another route could be easier.", "The ideal field comes from the path's steepest slope of the energy against the polarisation, with the whole crystal turning over at once. Real crystals switch at far lower fields, by moving the walls between domains, if they don't break down first.", "The values leave out spin–orbit coupling.", "The remaining notes are on the crystal's structure and ground state.", "The gap in r²SCAN is typically 20 to 30% too narrow, by our tests."], "structure": {"cell": {"a": 22.433, "b": 3.822, "c": 17.838, "beta": 123.4}, "sites": [["Nb", "4c", 0.035, 0.0084, 0.2867], ["Nb", "4c", 0.0828, -0.0321, 0.619], ["Nb", "4c", 0.1311, 0.5121, 0.2324], ["Nb", "4c", 0.1332, 0.9963, 0.9543], ["Nb", "4c", 0.2011, 0.006, 0.5262], ["Nb", "4c", 0.2481, 0.5003, 0.1375], ["W", "2a", 0, 0.2539, 0], ["O", "2b", 0, -0.0072, 0.5], ["O", "4c", 0.0241, 0.0033, 0.6735], ["O", "4c", 0.0338, 0.5082, 0.0985], ["O", "4c", 0.0496, 0.0038, 0.8442], ["O", "4c", 0.0496, 0.5077, 0.2707], ["O", "4c", 0.072, 1.002, 0.0137], ["O", "4c", 0.0903, 0.4939, 0.6313], ["O", "4c", 0.1056, 0.0087, 0.2316], ["O", "4c", 0.1224, 0.0071, 0.4038], ["O", "4c", 0.1478, 0.0017, 0.5749], ["O", "4c", 0.1494, 0.5007, 0.9908], ["O", "4c", 0.1748, -0.0023, 0.7504], ["O", "4c", 0.1793, 0.5054, 0.1763], ["O", "4c", 0.1969, 0.003, 0.9189], ["O", "4c", 0.2067, 0.5076, 0.3491], ["O", "4c", 0.2219, 0.5064, 0.5195], ["O", "4c", 0.2243, 1.0014, 0.1029]], "relaxed_in": "r²SCAN", "starting_structure": "a calculated one from the Materials Project"}, "values": {"spontaneous_polarisation_μC_per_cm2": 19.8, "switching_barrier_upper_bound_meV_per_atom": 79.3, "polar_well_depth_upper_bound_meV_per_atom": 79.3, "ideal_switching_field_upper_bound_MV_per_cm": 79.3, "its_components_along_the_axes_μC_per_cm2": {"b": -19.8}, "quanta_between_branches_μC_per_cm2": {"b": 9.6}, "shifts_along_the_polarisation_Å": {"Nb1": -0.02, "Nb2": 0.14, "Nb3": -0.03, "Nb4": 0.03, "Nb5": -0.01, "Nb6": 0.01, "W": 0.95, "O1": 0.04, "O2": 0.0, "O3": -0.02, "O4": 0.0, "O5": -0.02, "O6": 0.0, "O7": 0.04, "O8": -0.02, "O9": -0.01, "O10": 0.01, "O11": 0.01, "O12": 0.02, "O13": -0.01, "O14": 0.0, "O15": -0.02, "O16": -0.01, "O17": 0.01}, "reference_band_gap_eV": 1.08, "reference_energy_above_the_crystal_meV_per_atom": 79.3, "reference_structure": {"space_group": "C2/m", "cell": {"a": 22.218, "b": 3.722, "c": 18.113, "beta": 122.28}, "sites": [["Nb", "4i", 0.1404, 0, 0.2376], ["Nb", "4i", 0.2556, 0, 0.1369], ["Nb", "4i", 0.2997, 0, 0.4724], ["Nb", "4i", 0.3792, 0, 0.05], ["Nb", "4i", 0.4204, 0, 0.3822], ["Nb", "4i", 0.4594, 0, 0.7079], ["W", "2a", 0, 0, 0], ["O", "2d", 0, 0.5, 0.5], ["O", "4i", 0.0445, 0, 0.1163], ["O", "4i", 0.0544, 0, 0.2739], ["O", "4i", 0.0947, 0, 0.6355], ["O", "4i", 0.1333, 0, 0.9904], ["O", "4i", 0.1882, 0, 0.1822], ["O", "4i", 0.2128, 0, 0.3539], ["O", "4i", 0.2208, 0, 0.5171], ["O", "4i", 0.2752, 0, 0.9008], ["O", "4i", 0.3078, 0, 0.0769], ["O", "4i", 0.3303, 0, 0.2451], ["O", "4i", 0.3553, 0, 0.4267], ["O", "4i", 0.3773, 0, 0.5944], ["O", "4i", 0.3862, 0, 0.7594], ["O", "4i", 0.4461, 0, 0.9967], ["O", "4i", 0.4552, 0, 0.1606], ["O", "4i", 0.4787, 0, 0.3296]]}}, "ground_state": {"method": "r²SCAN", "program": "dft", "energy_above_hull_meV_per_atom": 0, "magnetic_order": "none"}, "notes_on_the_results": {"notes": ["The path has a gap at every point that was calculated.", "Another reference, in space group C2/m, lies 81.8 meV per atom above the crystal. Its unrelaxed path's barrier is 81.8 meV per atom. By that route the polarisation would be 9.0 μC/cm² along +b, since other atoms end in other places, and so more or less charge is carried across the crystal."]}, "run_times": {"this_property": ["The learned potential PET-OMat, screening of polarisation-switching paths (46 atoms, 2 paths): 26 s on 4 vCPUs (AMD EPYC).", "r²SCAN relaxation, 2 runs (46 atoms, 24 k-points): 2.2 min (17 steps) and 4.3 min (13 steps) on 16 vCPUs.", "r²SCAN single point, 2 runs (46 atoms, 80 k-points): 17 to 18 s each on 16 vCPUs (AMD EPYC).", "r²SCAN single point with band energies, 4 runs (46 atoms, 24 k-points): from 27 s (bands at 17 k-points) to 61 s (bands at 36 k-points) on 16 vCPUs, summing to 3.1 min.", "r²SCAN single point with Berry-phase polarisation, 13 runs (46 atoms, 7×7×7 k-mesh): 5.8 to 15 min each on 32 vCPUs, summing to 2.0 h.", "Together these used 67 vCPU-hours."]}}